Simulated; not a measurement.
{"formula": "LaAuGa2", "space_group": "Cmcm", "property": "Mössbauer parameters", "of": {"nucleus": "197Au"}, "method": {"name": "r²SCAN", "program": "dft", "known_error": "Those of linear gold(I) were 11 to 38% too small, and those of square-planar gold(III) up to 1.9 mm/s off, most of all where the measured one is near zero."}, "notes": ["Spin–orbit coupling is left out, which can move the gradients at and beside Au. In our tests it moved some heavy elements' by next to nothing, and Bi's in Bi₂Se₃ by over half.", "The line was fitted to shifts from −1.47 to +2.45 mm/s, so one outside that range may be further off."], "caution": "The crystal's structure or ground state is in some doubt; see the notes after the results.", "values": {"sites": {"Au": {"isomer_shift_mm_per_s": null, "quadrupole_splitting_mm_per_s": 0.19, "Vzz_1e21_V_per_m2": 1.74, "asymmetry": 0.2, "Vzz_axis": "along c"}}}, "structure": {"cell": {"a": 4.73, "b": 10.566, "c": 6.71}, "sites": [["La", "4c", 0, 0.0999, 0.25], ["Au", "4c", 0, 0.8003, 0.25], ["Ga", "8f", 0, 0.3814, 0.0553]], "relaxed_in": "r²SCAN", "starting_structure": "a calculated one from the Alexandria database"}, "ground_state": {"method": "r²SCAN", "program": "dft", "energy_above_hull_meV_per_atom": 59, "magnetic_order": "none"}, "notes_on_the_results": {"notes": ["The parameters are for atoms at rest. Velocities are for the γ ray of 77.3 keV. The splitting has the sign of eQVzz, for the ground level's tabulated quadrupole moment Q of +547 mb (Stone, IAEA, INDC(NDS)-0833, 2021).", "At Au the isomer shift comes out as +3.37 mm/s.", "At Au, a coarser mesh of k-points changes the quadrupole splitting by 0.02 mm/s.", "By Löwdin's projections in the DFT code, Au's d orbitals hold 9.51 electrons, and dxy + dx²−y² − (dxz + dyz)/2 − dz² is 0.00, with z along the axis of Vzz. These counts move charge from anions to cations, so they compare only between sites with like neighbours, and to about 0.03 electron. A positive imbalance makes Vzz more positive, but uneven p orbitals, which aren't counted, often outweigh it.", "The isomer shift is against a source in Pt, from the density at the nucleus by a straight line that is fitted to the measured shifts of 12 sites. It misses those by nearly a fifth of their range, so the shift isn't given as a value.", "The remaining notes are on the crystal's structure and ground state.", "Another structure of this formula, one from Alexandria in space group Cmcm too but with its atoms arranged differently, lies 50 meV per atom below the crystal."]}, "run_times": {"this_property": ["r²SCAN single point with electric field gradients (8 atoms, 2,304 k-points): 2.4 min on 4 vCPUs (Intel Xeon).", "r²SCAN single point with electric field gradients on a coarser k-mesh as a check (8 atoms, 1,120 k-points): 28 s on 4 vCPUs (Intel Xeon).", "r²SCAN single point (8 atoms, 576 k-points): 60 s on 4 vCPUs (Intel Xeon).", "Together these used 16 vCPU-minutes."]}}